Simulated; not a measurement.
{"formula": "AgHg2InTe4", "space_group": "I-42m", "property": "Bader charges", "method": {"name": "r²SCAN+rVV10, with Bader's analysis of the density", "program": "our DFT code", "known_error": "In our tests on over 100 crystals, our DFT code's and VASP's mean charges of an element differed by 0.01 e in the median, and by about 0.3 e at most, in perchlorates, where our DFT code's match a calculation with all the electrons."}, "notes": ["A Bader charge is not an oxidation state: in a salt it's usually smaller, and in an alloy it also counts how the atoms share the space.", "Our own script averages the atoms' charges, and gives any maximum of the density on a bond between two like atoms of a non-metal or metalloid to those atoms.", "The values leave out spin–orbit coupling.", "The remaining notes are on the crystal's structure and ground state.", "r²SCAN+rVV10 puts Cu's and Ag's filled d levels too high, so such a compound's gap is typically 0.6 to 1.1 eV too narrow, and can close."], "values": {"mean_charges_e": {"Ag": 0.14, "Hg": 0.17, "In": 0.83, "Te": -0.33}, "mean_basin_volumes_Å3": {"Ag": 25.6, "Hg": 29.8, "In": 25.0, "Te": 40.6}}, "structure": {"cell": {"a": 6.5, "c": 12.903}, "sites": [["Ag", "2a", 0, 0, 0], ["Hg", "4d", 0, 0.5, 0.25], ["In", "2b", 0, 0, 0.5], ["Te", "8i", 0.2475, 0.2475, 0.1223]], "relaxed_in": "r²SCAN+rVV10", "starting_structure": "a calculated one, made by putting other elements into a structure from the Materials Project or the Crystallography Open Database and relaxing it with the learned potential PET-OMat"}, "ground_state": {"method": "r²SCAN+rVV10", "program": "our DFT code", "energy_above_hull_meV_per_atom": 1, "magnetic_order": "none"}, "run_times": {"this_property": ["Our DFT code, r²SCAN+rVV10 single point with Bader charges (8 atoms, 392 k-points): 49 s on 4 vCPUs (AMD EPYC)."]}}